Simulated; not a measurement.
{"formula": "Cr2B", "space_group": "Fddd", "property": "magnetocrystalline anisotropy and orbital moments", "method": {"name": "r²SCAN with spin–orbit coupling, in the projected form, by second variation, summed by tetrahedra, without the spins' canting", "program": "dft", "known_error": "On 20 ferromagnetic metals in our tests, given their measured structures and orders, it had the measured easy direction for 16 and the anisotropy constant within a factor of two for 10, but another order can reverse its sign. r²SCAN has no unique form for spins that can tilt. On 60 random magnets with small cells, in the DFT code but with smearing, older PAW data and coarser k-meshes, the spin–orbit part in its multicollinear form, which we trust less, differed from the projected form's by a median of 21%, and had the other sign for 6."}, "notes": ["The anisotropy is for 0 K, and includes the dipolar energy. We haven't tested the orbital moments against measurements.", "The remaining notes are on the crystal's structure and ground state.", "r²SCAN puts the magnetic metals Cr, Fe and Co too low in energy beside many of their compounds, so one that has been made can seem unstable, most of all where that element is among its competing phases.", "r²SCAN can give a metal moments that are too large, or that the real one lacks, and can choose the wrong order."], "caution": "The crystal's structure or ground state is in some doubt; see the notes after the results.", "structure": {"origin_choice": 2, "cell": {"a": 4.228, "b": 7.338, "c": 14.582}, "sites": [["Cr", "16f", 0.125, 0.2908, 0.125], ["Cr", "16g", 0.125, 0.125, 0.5412], ["B", "16g", 0.125, 0.125, 0.2505]], "relaxed_in": "r²SCAN", "starting_structure": "a calculated one from the Materials Project"}, "values": {"anisotropy_constant_MJ_per_m3": 0.17, "anisotropy_energy_meV_per_magnetic_atom": 0.015, "easy_axis": "b", "hard_axis": "c", "direction_is_clear_of_the_k_point_error": true, "orbital_moments_μB": {"spins along b": {"Cr1": -0.005, "Cr2": -0.002}, "spins along a": {"Cr1": -0.005, "Cr2": -0.002}}}, "ground_state": {"method": "r²SCAN", "program": "dft", "energy_above_hull_meV_per_atom": 58, "magnetic_order": "antiferromagnetic"}, "notes_on_the_results": {"notes": ["In the calculated order, spins are opposed in all of the Cr1–Cr1 pairs at 2.43 Å and in all of the Cr2–Cr2 pairs at 2.44 Å. An element's sites are numbered as they come in the structure. The real crystal's pattern can be another.", "Spin–orbit coupling is added to the collinear state by second variation. In r²SCAN the spin moments within atomic spheres are Cr1 ±1.19, Cr2 ±0.74 μB.", "The easiest direction is b. Spins along a cost 0.0150 meV per magnetic atom more, and along c, the hardest, 0.0365. The barrier between the first two is K = 0.170 MJ/m³, to within about 0.036 from the k-points and how they are summed.", "In meV per magnetic atom, the energy along a less that along b is made of +0.0190 from spin–orbit coupling in second variation with smearing, −0.0026 from removing the smearing and −0.0014 from the dipolar fields between the atoms (without a sample's shape). Half the change in each element's spin–orbit energy is Cr +0.0183, B +0.0000. That splits what two elements cause together equally between them, and would add up to the first part if second order were exact.", "Orbital moments are means over a site's atoms, projected on orthogonalised (Löwdin) atomic orbitals, in second variation, and positive where parallel to the atom's spin.", "The dipolar part is summed over the spin density of the run without spin–orbit coupling. It leaves out each atom's field on itself, taking an atom to be all the points that lie nearest to it.", "In its projected form, r²SCAN sees the spin density only along the direction that is being tested, so a tilt of the spins away from that direction has no exchange field. Symmetry lets the spins cant when they lie along some of these directions. The projected form leaves out the energy of that canting, which can exceed the whole anisotropy, and reverse its sign.", "The finest k-mesh has 2,592 points. The directions' energies are summed on it by tetrahedra, which have no smearing but converge more slowly with the k-mesh. The density, the spin and orbital moments and the elements' shares have a Gaussian smearing of 0.1 eV. The PAW data and the cutoff, of 528 eV, are the defaults of the DFT code.", "The remaining notes are on the crystal's structure and ground state.", "In its magnetic order, a distortion shifts atoms by up to 0.02 Å, which is averaged out in the structure that is given."]}, "run_times": {"this_property": ["r²SCAN single point (12 atoms, 324 k-points, spin-polarised): 97 s on 4 vCPUs (Intel Xeon).", "NumPy and SciPy, dipolar sum over the spin density: 7 s on 4 vCPUs (Intel Xeon).", "r²SCAN single point with force-theorem magnetic anisotropy, continued from the converged state (12 atoms, 324 k-points, 2,592-point k-mesh for the non-self-consistent bands, spin-polarised): 17 min on 4 vCPUs (Intel Xeon).", "Together these used 74 vCPU-minutes."]}}